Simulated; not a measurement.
{"formula": "K2Ag2MgCl6", "space_group": "R-3m", "property": "band gap", "method": {"name": "HSE06, without phonons or spin–orbit coupling, but for the values that name the coupling", "program": "dft"}, "values": {"band_gap_eV": 4.11, "gap_type": "direct", "valence_top_at": "Γ", "conduction_bottom_at": "Γ", "least_direct_gap_eV": 4.11, "band_gap_with_spin_orbit_eV": 4.04}, "structure": {"cell": {"a": 7.61, "c": 18.102}, "sites": [["K", "6c", 0, 0, 0.2238], ["Ag", "6c", 0, 0, 0.4208], ["Mg", "3a", 0, 0, 0], ["Cl", "18h", 0.1476, 0.8524, 0.0853]], "relaxed_in": "r²SCAN+rVV10", "starting_structure": "a calculated one from the Alexandria database"}, "ground_state": {"method": "r²SCAN+rVV10", "program": "dft", "energy_above_hull_meV_per_atom": 125, "band_gap_eV": 3.19, "magnetic_order": "none"}, "notes_on_the_results": {"notes": ["The gap with spin–orbit coupling is HSE06's, less the 0.07 eV that the coupling takes from the gap in r²SCAN on this structure."], "on_the_method": {"known_error": "In our tests on ten ionic halides to which it gave 4 to 6 eV, HSE06 was 1.1 to 2.6 eV narrower than the measured band gap."}}, "run_times": {"this_property": ["HSE06 single point with band energies (11 atoms, 16 k-points, bands at 2 k-points): 15 s on 16 vCPUs (Intel Xeon).", "r²SCAN single point, 2 runs (11 atoms): 5 s (3×3×3 k-mesh) and 12 s (5×5×5 k-mesh) on 4 vCPUs (Intel Xeon).", "r²SCAN single point with band energies, 2 runs (11 atoms, 3×3×3 k-mesh): 6 s (bands at 3 k-points) and 12 s (bands at 32 k-points) on 4 vCPUs (Intel Xeon).", "r²SCAN+SOC single point with band energies (11 atoms, 3×3×3 k-mesh, with a search for the band edges over many further k-points): 10 s on 16 vCPUs (Intel Xeon).", "Together these used 9.0 vCPU-minutes.", "Of these, the runs added for a study of the band edges with spin–orbit coupling (methods run: r²SCAN, r²SCAN+SOC) used 5.0 vCPU-minutes.", "A calculation may also rest on runs that weren't added for it."]}}